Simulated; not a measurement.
{"formula": "NaTbP2S6", "space_group": "P-1", "property": "band gap under pressure", "method": {"name": "r²SCAN, from cells of slightly less and more volume with the shape and atoms relaxed, at 0 K", "program": "our DFT code", "known_error": "In our tests of r²SCAN on nine mostly stiff crystals without moments, the gap's dE/d ln V was on average 1.0 eV from the measured one and its dE/dP 7 meV per GPa, though a soft crystal's error per GPa can be many times that; none of those tests used our PAW files with 4f in the core."}, "notes": ["With 4f held in the core, the band edges are those of the other electrons, and the real crystal may have a 4f level between them.", "The remaining notes are on the crystal's structure and ground state.", "Tb is calculated as trivalent, with its 4f electrons held in the core, so their moment and levels are left out. Its PAW file is pslibrary's, regenerated with an added f projector that was set by agreement with VASP.", "The gap in r²SCAN is usually too narrow, but the 4f levels that are left out, above all Pr's and Tb's, can really lie inside a wide gap, and make the real one narrower still."], "caution": "Some of these results are doubtful; see the notes after them.", "values": {"gap_slope_with_pressure_meV_per_GPa": 3.3, "gap_slope_with_log_volume_eV": -0.09, "least_direct_gap_slope_with_log_volume_eV": -0.23, "hydrostatic_bulk_modulus_GPa": 28.2}, "structure": {"cell": {"a": 6.945, "b": 7.171, "c": 9.165, "alpha": 87.12, "beta": 87.93, "gamma": 87.78}, "sites": [["Na", "2i", 0.0302, 0.1015, 0.223], ["Tb", "2i", 0.4789, 0.6186, 0.2484], ["P", "2i", 0.1474, 0.5393, 0.5289], ["P", "2i", 0.4344, 0.8925, 0.9356], ["S", "2i", 0.1456, 0.5346, 0.7497], ["S", "2i", 0.1957, 0.7889, 0.4285], ["S", "2i", 0.2068, 0.8008, 0.0599], ["S", "2i", 0.3327, 0.3368, 0.4525], ["S", "2i", 0.3574, 0.3168, 0.0618], ["S", "2i", 0.3724, 0.0181, 0.7412]], "relaxed_in": "r²SCAN", "starting_structure": "a calculated one from the Open Quantum Materials Database"}, "ground_state": {"method": "r²SCAN", "program": "our DFT code", "energy_above_hull_meV_per_atom": 0, "band_gap_eV": 2.92, "magnetic_order_without_4f_moments": "none"}, "notes_on_the_results": {"notes": ["With 2% less and more volume (steps of 0.02 in ln V), and the shape and atoms relaxed, the pressure changes by +0.60 and −0.53 GPa, which is a bulk modulus of 28.2 GPa. Each 1% of volume changes a by 0.39%, b by 0.34% and c by 0.27%, and the angles too.", "The r²SCAN gap changes by −1 meV when squeezed and by −4 meV when stretched, so dE/d ln V is −0.09 eV and dE/dP is 3.3 meV per GPa. The two sides differ, so that slope is rough.", "The least direct gap changes by +4 meV when squeezed and by −5 meV when stretched, so its dE/d ln V is −0.23 eV and its dE/dP is 8.2 meV per GPa.", "A slope of under 1 eV in the volume is within the method's error, so even its sign is unsure."]}, "run_times": {"this_property": ["Our DFT code, r²SCAN relaxation in a fixed cell, 9 runs (20 atoms, 96 k-points): from 28 s (4 steps) to 66 s (7 steps) on 16 vCPUs (AMD EPYC), summing to 7.1 min.", "Our DFT code, r²SCAN single point with band energies, 3 runs (20 atoms, 24 k-points, bands at 45 k-points): 12 to 13 s each on 16 vCPUs (AMD EPYC), summing to 38 s.", "Together these used 2.1 vCPU-hours."]}}